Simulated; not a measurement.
{"formula": "Be2Ge2As3P", "space_group": "C2", "property": "point defect", "of": {"defect": "Al on Ge's site"}, "method": {"name": "HSE06 supercell at one k-point, with the atoms held where r²SCAN left them after a search in PBEsol, and corrected for its size", "program": "VASP 6.6.1, with our DFT code for the band gap and the permittivities, and pydefect 0.10.1 for the correction", "known_error": "Only two deep acceptors' levels were checked, which were 0.06 and 0.13 eV deeper than measured."}, "notes": ["Charges from +1 to −1 were calculated, in a supercell of 48 atoms whose images lie 10.0 Å apart. There, at one mean-value k-point, away from Γ, VASP relaxed six defect structures with PBEsol, and then, with r²SCAN, the best at each charge that the defect held. A relaxation stops, often at its first step in the second functional, once it is predicted to gain under 4 meV more in the first or 8 meV in the second, and that gain is counted. One that runs out of steps may have up to 50 meV left. The size correction (after Kumagai and Oba) uses a static permittivity of 11.7 to 12.0 by axis.", "Only the nearest neighbours are listed, so longer bonds may be left out.", "A shallow level's depth isn't the hybrid's own, since the model takes its mass and permittivity from the study in r²SCAN."], "caution": "Some of these results are doubtful; see the notes after them.", "structure": {"cell": {"a": 11.984, "b": 5.35, "c": 5.342, "beta": 116.46}, "sites": [["Be", "4c", 0.1216, 0, 0.8631], ["Ge", "4c", 0.1235, 0.4864, 0.379], ["As", "2a", 0, 0.7696, 0], ["As", "4c", 0.2501, 0.2428, 0.2199], ["P", "2b", 0, 0.2189, 0.5]], "relaxed_in": "r²SCAN", "starting_structure": "a calculated one from the Open Quantum Materials Database"}, "values": {"host_band_gap_eV": 1.33, "stable_charges": [0, -1], "transition_levels": [{"charges": "0/-1", "above_valence_band_eV": 0.04, "below_conduction_band_eV": 1.29, "kind": "shallow acceptor"}]}, "ground_state": {"method": "r²SCAN", "program": "our DFT code", "energy_above_hull_meV_per_atom": 3, "magnetic_order": "none"}, "notes_on_the_results": {"notes": ["VASP then ran HSE06 on two of the defect's structures and on the perfect cell, with the atoms held. Those are the states that were stable in r²SCAN or might become so, and the hybrid hasn't tested any other charge. The valence-band top is the perfect cell's highest level, moved by r²SCAN's step from its k-point to the true top, and the gap of 1.3 eV is HSE06's by our DFT code.", "As the Fermi level rises through the gap, the defect's charge goes from 0 to −1. (0/−1) is shallow: no deeper state of its hole was found, and a hydrogen-like model with a calculated band mass of 0.36 free-electron masses binds it by roughly 0.035 eV. No positive state was found to be stable in the gap.", "Counting from the valence-band top, the study from r²SCAN's energies, in the same gap, has (0/−1) shallow, about 0.035 eV from the valence-band top by a hydrogen-like model.", "At a charge of −1, it has 1 P at 2.35 Å and 3 As at 2.42 Å, where Ge had 1 P at 2.35 Å and 3 As at 2.43 Å.", "In HSE06 some of the charge is in a band at a charge of 0, so that state is left out.", "These further numbers aren't settled. A state at a charge of 0 isn't counted, since some of the charge is in a band. If it is counted, then by HSE06's own states, at 0 and −1, (0/−1) lies 0.08 eV above the valence-band top. The energy of so spread a hole depends on the cell. At its one k-point, the perfect crystal's highest filled level lies 0.30 eV below the valence-band top, and the hole gains up to 0.14 eV by exchange with itself.", "The remaining notes are on the crystal's structure and ground state.", "At its size, the gap in r²SCAN is typically 20 to 40% too narrow, by our tests, and can be under half the real one."]}, "run_times": {"this_property": ["Our DFT code, r²SCAN single point (8 atoms, 60 k-points): 11 s on 4 vCPUs (AMD EPYC).", "Our DFT code, HSE06 single point with band energies (8 atoms, 5×5×5 k-mesh, bands at 3 k-points): 99 s on 16 vCPUs (AMD EPYC).", "Our DFT code, r²SCAN single point with band energies (8 atoms, 135 k-points, bands at 4 k-points): 16 s on 4 vCPUs (AMD EPYC).", "Our DFT code, r²SCAN DFPT Γ-point phonons, permittivity and Born charges with their ground state (8 atoms, 128 k-points, 432-point k-mesh for the density and further k-points of its own for the field's response): 1.8 min on 16 vCPUs (AMD EPYC).", "pydefect, finite-size charge corrections, 6 runs: 2 to 3 s each on 4 vCPUs (AMD EPYC), summing to 13 s.", "Its runs, timed or not, include those on the perfect crystal, and the semilocal search for the defect's structures."]}}